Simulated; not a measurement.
{"material": "amorphous SiO₂/largely crystalline HfO₂ with an oxide layer of 75% B and 25% In", "family": "dipole layers between amorphous silica and largely crystalline hafnia", "design": {"dopant": "B", "codopant": "In", "share": 25}, "added_cations_1e14_per_cm2": {"B": 5.44, "In": 1.81}, "method": "Learned potentials made this structure. NEP89 quenched the two films, and PET-MAD relaxed them, and then, with every mass set to 25 u, melted the middle of the stack at 5000 K, held it at 3200 K for 4.5 ps, cooled it to 1400 K in 9 ps and then to 100 K, and relaxed it. r²SCAN at 500 eV (PAW, Γ point, dipole correction) then relaxed it for up to 12 steps, towards 0.12 eV/Å. Atoms tagged 0 stayed where the potentials put them, and those tagged 2 moved as one body. The undoped stacks' and crystalline oxides' values were calculated beforehand in the DFT code, with the same PAW files. A threshold shift is the vacuum step of a blank, which is the same stack with a layer of HfO₂, less this stack's.", "check_against_measurements": "This method missed its check: for six elements, differences between mean shifts were 0.32 V off, where 0.25 was allowed and predicting no change gives 0.44. That supports a large change's direction, and not its size. The other quantities are unchecked. No measured shift was compared for B. No measured shift was compared for In.", "limits": "There is no silicon channel, gate metal or fixed charge, and the layer was put at the interface by hand. The potentials have no explicit long-range electrostatics. PET-MAD's energies favour large dipoles more than r²SCAN's do, so it probably exaggerates differences between layers. The slab's free faces can set its gap. The melt's height is fixed by an assumed volume for each oxide, which the added thickness mostly repeats.", "note": "This is one small glass. Its step scatters from glass to glass by 0.6 to 1.2 V, depending on the layer, so only the mean of many is a prediction. A state's shares are as the DFT code divides it among the atoms, and another division would give other shares.", "zero_of_the_shifts": "The blank only adds HfO₂ to HfO₂, which should shift nothing, yet its vacuum step lies 0.26 ± 0.05 V from that of the stack with no layer, for an unknown cause. So the zero of these shifts is unsure by about that much, and those from the blank were mostly more negative than the measured ones. This layer's mean shift is negative from the blank and positive from the stack with no layer, so the calculation doesn't show which way it moves a threshold.", "threshold_shift_of_all_cells_V": {"mean": -0.153, "standard_error": 0.076, "cells": 126, "mean_from_the_stack_with_no_layer": 0.111}, "r2SCAN": {"vacuum_step_hafnia_less_silica_eV": -1.474, "slab_gap_eV": 3.711, "highest_filled_state_shares": {"O": 0.95, "Si": 0.04, "Hf": 0.0, "In": 0.01, "B": 0.01}, "lowest_empty_state_shares": {"O": 0.51, "Si": 0.02, "Hf": 0.06, "In": 0.38, "B": 0.03}, "threshold_shift_V": -0.203, "largest_force_left_eV_per_angstrom": 0.053, "dopants": {"B": {"effective_coordination_number": 2.95, "oxygen_bond_angstrom": 1.369, "share_of_its_oxygens_on_Si": 0.13, "share_of_its_oxygens_on_Hf": 0.6}, "In": {"effective_coordination_number": 3.87, "oxygen_bond_angstrom": 2.095, "share_of_its_oxygens_on_Si": 0.25, "share_of_its_oxygens_on_Hf": 0.5}}, "Si_O_Si_bridges": 46, "oxygens_on_one_Si": 4, "O_O_bonds": 0}, "structure_from_the_learned_potentials": {"cell_angstrom": [10.5, 10.5, 29.0], "elements": "O O O O Si O O Si Si Si O O Si O O O O Si Si O O O O O Si Si O Si O O O O O Si Si Si O Si Si Si Si O O O O O O Si O O O O O O O O O O Si Si Si O O Si O O Si O O O Si O O O Hf O O Hf O O O Hf O O Hf O Hf Hf O O O O Hf Hf Hf O O O Hf Hf O O O O O O O Hf Hf Hf Hf O O Hf Hf O O O O Hf O O Hf Hf O Hf O Hf O O O Hf O O O O O O Hf O O O O O O O O In B O B O O O B O O In O B O O B B", "tags": "01001011111001110110111010011010100000000111001001101010000100000110111021211212122221222112111221122222221111111222111112112112121212122222121111111111111111111111", "positions_angstrom": [[6.782, 2.084, 7.578], [9.496, 8.142, 10.984], [2.41, 1.189, 8.376], [6.141, 0.869, 5.339], [1.387, 6.031, 12.029], [6.708, 7.78, 6.607], [4.785, 7.646, 11.979], [0.02, 2.045, 10.924], [10.005, 4.986, 9.81], [6.252, 8.359, 12.003], [2.876, 3.164, 12.481], [4.824, 8.987, 5.46], [7.979, 6.825, 7.025], [5.189, 2.105, 12.073], [4.842, 6.094, 9.905], [0.611, 5.752, 10.67], [10.348, 5.186, 8.261], [2.47, 0.426, 9.804], [8.4, 7.373, 10.004], [9.706, 1.882, 7.981], [1.437, 1.324, 10.647], [9.399, 7.027, 13.428], [8.604, 5.746, 10.193], [5.014, 4.557, 7.776], [5.287, 0.719, 11.219], [10.426, 5.354, 6.645], [1.465, 5.712, 6.193], [1.42, 3.296, 13.17], [2.085, 9.388, 9.446], [2.702, 5.34, 8.471], [10.093, 3.429, 10.199], [10.083, 3.88, 6.089], [0.202, 2.449, 12.489], [9.359, 0.531, 8.815], [7.016, 2.098, 5.966], [4.957, 0.007, 6.067], [5.346, 5.989, 5.517], [6.513, 0.741, 8.436], [1.21, 9.049, 8.099], [5.143, 7.518, 6.127], [9.977, 2.309, 6.435], [6.99, 7.936, 10.582], [10.13, 9.617, 13.241], [1.039, 4.878, 13.144], [9.336, 6.486, 6.15], [7.905, 10.429, 8.454], [3.818, 0.341, 10.666], [2.366, 6.455, 7.344], [0.948, 1.643, 6.1], [0.871, 4.517, 17.485], [6.161, 1.122, 9.933], [7.331, 5.355, 7.215], [1.142, 7.561, 12.475], [8.602, 1.874, 5.626], [4.025, 3.638, 10.138], [1.222, 7.476, 7.889], [6.362, 3.542, 5.566], [3.753, 7.246, 6.99], [2.174, 0.802, 6.78], [4.46, 6.181, 11.479], [5.979, 4.816, 6.495], [10.334, 9.829, 8.374], [5.356, 10.391, 7.665], [4.13, 4.898, 9.092], [1.809, 9.721, 6.752], [2.914, 5.896, 11.651], [4.303, 3.426, 11.752], [3.577, 0.885, 5.959], [9.434, 0.955, 10.389], [5.088, 4.825, 12.227], [10.127, 8.195, 12.507], [8.545, 7.534, 8.345], [7.606, 5.609, 21.834], [3.691, 2.32, 15.401], [2.354, 6.728, 22.131], [2.294, 7.013, 19.899], [5.862, 1.641, 16.183], [9.356, 1.476, 22.132], [0.466, 6.91, 18.012], [7.604, 8.135, 21.642], [6.958, 7.734, 13.287], [4.104, 4.144, 23.231], [4.096, 2.888, 21.648], [5.854, 8.101, 23.594], [2.354, 1.479, 22.132], [1.492, 8.639, 15.581], [5.856, 6.727, 22.126], [4.103, 9.394, 23.229], [2.357, 5.294, 23.661], [9.334, 7.553, 20.001], [2.341, 9.512, 19.654], [0.601, 8.134, 21.645], [7.492, 8.196, 19.508], [2.288, 0.524, 18.262], [4.103, 3.019, 19.596], [5.857, 5.293, 23.655], [0.602, 2.885, 21.65], [5.861, 9.486, 19.758], [5.998, 0.475, 18.359], [5.855, 1.477, 22.131], [9.355, 2.849, 23.603], [2.352, 8.101, 23.6], [5.854, 0.041, 23.658], [2.355, 0.043, 23.659], [4.104, 0.362, 21.839], [7.604, 2.885, 21.647], [7.549, 6.872, 17.965], [7.566, 2.957, 15.962], [7.732, 3.18, 19.604], [9.327, 5.629, 17.452], [4.094, 8.493, 19.536], [4.118, 5.068, 16.871], [9.125, 1.66, 19.949], [0.604, 9.39, 23.23], [7.605, 9.389, 23.228], [9.355, 0.04, 23.659], [7.576, 1.985, 17.958], [4.148, 10.076, 18.027], [5.879, 6.928, 19.967], [9.36, 0.8, 18.06], [8.893, 4.661, 19.122], [7.605, 0.36, 21.841], [2.38, 5.87, 18.08], [5.789, 5.753, 18.147], [9.354, 8.098, 23.597], [0.67, 8.257, 19.512], [4.141, 2.063, 17.724], [7.606, 4.143, 23.228], [5.847, 1.679, 19.948], [9.354, 5.292, 23.657], [9.222, 0.819, 16.028], [0.605, 4.142, 23.234], [2.607, 1.64, 19.874], [5.853, 2.852, 23.599], [3.009, 4.539, 19.318], [0.605, 0.358, 21.84], [0.607, 5.607, 21.841], [2.353, 2.852, 23.604], [9.356, 6.726, 22.128], [4.096, 8.137, 21.645], [7.01, 4.522, 17.01], [4.104, 5.611, 21.84], [7.224, 3.934, 14.353], [5.854, 4.207, 19.422], [0.543, 2.119, 17.801], [0.339, 6.549, 15.312], [9.496, 3.601, 16.622], [6.747, 5.927, 14.248], [1.471, 7.322, 15.524], [5.969, 9.977, 12.008], [9.61, 6.634, 14.702], [0.369, 9.966, 18.298], [2.577, 6.5, 15.924], [8.576, 6.215, 15.492], [2.386, 1.902, 15.381], [4.159, 7.142, 18.094], [7.827, 9.878, 18.305], [0.237, 10.237, 15.105], [1.472, 2.617, 14.651], [0.222, 3.335, 17.29], [1.979, 0.782, 16.055], [4.844, 6.364, 14.967], [4.579, 2.036, 16.392], [3.926, 5.973, 15.825]]}, "structure_after_r2SCAN": {"cell_angstrom": [10.5, 10.5, 29.0], "elements": "O O O O Si O O Si Si Si O O Si O O O O Si Si O O O O O Si Si O Si O O O O O Si Si Si O Si Si Si Si O O O O O O Si O O O O O O O O O O Si Si Si O O Si O O Si O O O Si O O O Hf O O Hf O O O Hf O O Hf O Hf Hf O O O O Hf Hf Hf O O O Hf Hf O O O O O O O Hf Hf Hf Hf O O Hf Hf O O O O Hf O O Hf Hf O Hf O Hf O O O Hf O O O O O O Hf O O O O O O O O In B O B O O O B O O In O B O O B B", "tags": "01001011111001110110111010011010100000000111001001101010000100000110111021211212122221222112111221122222221111111222111112112112121212122222121111111111111111111111", "positions_angstrom": [[6.782, 2.084, 7.578], [9.537, 8.288, 10.864], [2.41, 1.189, 8.376], [6.141, 0.869, 5.339], [1.372, 6.189, 11.945], [6.708, 7.78, 6.607], [4.827, 7.691, 11.95], [0.004, 2.085, 10.921], [10.018, 5.049, 9.814], [6.261, 8.458, 11.997], [2.803, 3.272, 12.454], [4.824, 8.987, 5.46], [7.979, 6.825, 7.025], [5.122, 2.154, 12.07], [4.837, 6.109, 9.889], [0.657, 5.886, 10.562], [10.348, 5.186, 8.261], [2.446, 0.439, 9.807], [8.421, 7.435, 9.996], [9.706, 1.882, 7.981], [1.41, 1.344, 10.643], [9.372, 7.236, 13.281], [8.632, 5.816, 10.236], [5.014, 4.557, 7.776], [5.253, 0.783, 11.2], [10.426, 5.354, 6.645], [1.465, 5.712, 6.193], [1.34, 3.468, 13.113], [2.078, 9.396, 9.449], [2.702, 5.34, 8.471], [10.121, 3.499, 10.232], [10.083, 3.88, 6.089], [0.18, 2.496, 12.493], [9.359, 0.531, 8.815], [7.016, 2.098, 5.966], [4.957, 0.007, 6.067], [5.346, 5.989, 5.517], [6.513, 0.741, 8.436], [1.21, 9.049, 8.099], [5.143, 7.518, 6.127], [9.977, 2.309, 6.435], [7.024, 7.996, 10.606], [10.139, 9.826, 13.094], [0.937, 5.033, 13.026], [9.336, 6.486, 6.15], [7.905, 10.429, 8.454], [3.793, 0.37, 10.665], [2.366, 6.455, 7.344], [0.948, 1.643, 6.1], [0.822, 4.873, 17.356], [6.133, 1.171, 9.916], [7.331, 5.355, 7.215], [1.146, 7.724, 12.384], [8.602, 1.874, 5.626], [3.997, 3.65, 10.135], [1.222, 7.476, 7.889], [6.362, 3.542, 5.566], [3.753, 7.246, 6.99], [2.174, 0.802, 6.78], [4.462, 6.235, 11.46], [5.979, 4.816, 6.495], [10.334, 9.829, 8.374], [5.356, 10.391, 7.665], [4.13, 4.898, 9.092], [1.809, 9.721, 6.752], [2.913, 6.014, 11.664], [4.252, 3.483, 11.752], [3.577, 0.885, 5.959], [9.412, 1.002, 10.381], [5.046, 4.87, 12.213], [10.146, 8.388, 12.387], [8.545, 7.534, 8.345], [7.542, 6.033, 21.677], [3.638, 2.549, 15.243], [2.29, 7.152, 21.974], [2.239, 7.407, 19.741], [5.807, 1.961, 16.095], [9.292, 1.9, 21.975], [0.406, 7.283, 17.864], [7.54, 8.559, 21.485], [6.937, 7.944, 13.336], [4.04, 4.568, 23.074], [4.032, 3.312, 21.491], [5.791, 8.524, 23.437], [2.29, 1.903, 21.975], [1.375, 8.948, 15.451], [5.792, 7.15, 21.969], [4.04, 9.817, 23.072], [2.293, 5.718, 23.504], [9.273, 7.912, 19.849], [2.286, 9.884, 19.497], [0.537, 8.558, 21.488], [7.439, 8.555, 19.338], [2.229, 0.894, 18.136], [4.035, 3.401, 19.437], [5.794, 5.716, 23.497], [0.538, 3.309, 21.493], [5.817, 9.854, 19.601], [5.96, 0.839, 18.213], [5.792, 1.901, 21.974], [9.291, 3.273, 23.445], [2.288, 8.525, 23.443], [5.79, 0.465, 23.5], [2.292, 0.467, 23.501], [4.04, 0.786, 21.682], [7.54, 3.308, 21.49], [7.5, 7.23, 17.79], [7.563, 3.222, 15.808], [7.646, 3.549, 19.457], [9.303, 5.992, 17.323], [4.048, 8.866, 19.363], [4.013, 5.383, 16.772], [9.069, 2.052, 19.797], [0.54, 9.814, 23.072], [7.541, 9.813, 23.07], [9.292, 0.463, 23.502], [7.521, 2.347, 17.824], [4.103, 10.449, 17.892], [5.823, 7.308, 19.796], [9.308, 1.18, 17.929], [8.785, 5.039, 18.964], [7.541, 0.784, 21.683], [2.32, 6.225, 17.958], [5.746, 6.104, 17.95], [9.29, 8.522, 23.44], [0.608, 8.636, 19.362], [4.037, 2.433, 17.575], [7.542, 4.567, 23.07], [5.792, 2.065, 19.793], [9.29, 5.716, 23.499], [9.147, 1.208, 15.88], [0.541, 4.565, 23.076], [2.546, 2.026, 19.734], [5.79, 3.276, 23.442], [2.926, 4.917, 19.221], [0.541, 0.782, 21.682], [0.543, 6.031, 21.683], [2.29, 3.276, 23.447], [9.293, 7.15, 21.97], [4.032, 8.561, 21.488], [6.886, 4.844, 16.766], [4.04, 6.035, 21.682], [7.267, 4.151, 14.172], [5.787, 4.58, 19.231], [0.514, 2.474, 17.664], [0.312, 6.817, 15.166], [9.441, 3.946, 16.52], [6.718, 6.114, 14.232], [1.41, 7.63, 15.382], [5.954, 10.063, 11.988], [9.584, 6.881, 14.562], [0.284, 10.329, 18.174], [2.534, 6.845, 15.778], [8.556, 6.498, 15.376], [2.321, 2.175, 15.289], [4.11, 7.501, 17.928], [7.79, 10.247, 18.165], [0.138, 10.551, 14.96], [1.386, 2.94, 14.648], [0.175, 3.689, 17.162], [1.915, 1.046, 15.941], [4.803, 6.607, 14.86], [4.513, 2.343, 16.261], [3.85, 6.273, 15.707]]}, "run_times": ["melt and quench of 2 cells with the learned potential PET-MAD, 64 runs (164 atoms): 2,029 to 5,369 s each on 4 vCPUs (AMD EPYC, Intel Xeon).", "r²SCAN relaxation, 127 runs (164 atoms): 110 to 740 s each on 16 vCPUs (AMD EPYC, Intel Xeon).", "HSE06 single point, 4 runs (164 atoms): 589 to 679 s each on 16 vCPUs (AMD EPYC)."]}